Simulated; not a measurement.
{"formula": "Ti2FeRh", "space_group": "P4/mmm", "property": "plasma frequency and Fermi velocity", "method": {"name": "r²SCAN", "program": "The DFT code and BoltzTraP2 26.3.1", "known_error": "In our tests on 28 metals, its plasma frequencies missed the measured ones by 13% in the median and were mostly too high, most of all in the magnets Fe and FeSn, at 1.7 and 2.6 times the measured."}, "notes": ["BoltzTraP2 interpolated the bands from 330 irreducible k-points. The sums over the Fermi surface are at 300 K, without spin–orbit coupling. The plasma frequency is Drude's, unscreened. All electrons are taken to have one mean free path λ, which isn't calculated. Correlations that make electrons heavier are left out.", "These are the figures of the magnetic order that is given, and can change much with that order.", "The remaining notes are on the crystal's structure and ground state.", "r²SCAN puts the magnetic metals Cr, Fe and Co too low in energy beside many of their compounds, so one that has been made can seem unstable, most of all where that element is among its competing phases.", "r²SCAN can give a metal moments that are too large, or that the real one lacks, and can choose the wrong order."], "caution": "The crystal's structure or ground state is in some doubt; see the notes after the results.", "values": {"plasma_frequency_eV": 4.89, "rms_fermi_velocity_1e5_m_per_s": 4.48, "resistivity_times_mean_free_path_1e-16_ohm_m2": 9.75, "lowest_plasma_frequency_eV": 4.8, "highest_plasma_frequency_eV": 5.06, "resistivity_times_mean_free_path_along_best_axis_1e-16_ohm_m2": 8.9, "resistivity_times_mean_free_path_along_worst_axis_1e-16_ohm_m2": 10.2, "spin_polarisation_of_current_percent": 50}, "structure": {"cell": {"a": 4.31, "c": 3.046}, "sites": [["Ti", "2e", 0, 0.5, 0.5], ["Fe", "1a", 0, 0, 0], ["Rh", "1c", 0.5, 0.5, 0]], "relaxed_in": "r²SCAN", "starting_structure": "a calculated one from the Alexandria database"}, "ground_state": {"method": "r²SCAN", "program": "dft", "energy_above_hull_meV_per_atom": 37, "magnetic_order": "ferromagnetic"}, "notes_on_the_results": {"notes": ["The plasma frequency is 4.80 eV in the ab plane and 5.06 along c, with a root mean square of 4.89.", "The resistivity times λ is 10.2 × 10⁻¹⁶ Ω m² in the ab plane and 8.90 along c, with a harmonic mean of 9.75.", "The mean plasma frequency is 4.24 eV for the majority spin and 2.44 eV for the minority spin, which add in squares. In these sums the two spins have 0.41 and 0.23 states per eV and atom, with root-mean-square velocities of 4.87 and 3.70 × 10⁵ m/s. With one relaxation time, the current's spin polarisation is 50%, in favour of the majority spin.", "The remaining notes are on the crystal's structure and ground state.", "The crystal lies 37 meV per atom above another structure of this formula, one from Alexandria in space group P4/mmm too but with its atoms arranged differently."]}, "run_times": {"this_property": ["r²SCAN single point with band energies, 3 runs (4 atoms, 3,630 k-points, spin-polarised): from 10 s (bands at 330 k-points) to 16 s (bands at 320 k-points) on 16 vCPUs (Intel Xeon), summing to 39 s.", "BoltzTraP2, band interpolation and Boltzmann transport, 2 runs (4 atoms): 11 s (14 bands, 135 irreducible k-points) and 12 s (16 bands, 330 irreducible k-points) on 4 vCPUs (AMD EPYC).", "Together these used 12 vCPU-minutes."]}}